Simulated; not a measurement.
{"formula": "K2(H6TeO6)(SeO4)", "space_group": "C2/c", "property": "phonon spectrum", "method": {"name": "harmonic phonons by finite displacements in r²SCAN", "program": "The DFT code for the forces and phonopy 4.13 for the interpolation, with our own scripts for the force constants and sums", "known_error": "In our tests of r²SCAN on insulators without moments, the highest optical frequency at Γ, without any longitudinal shift, was typically 1.3% from the measured one (91 crystals) and the entropy at 298 K 1.2% (62), with nine in ten within about 6 and 4%, but one soft polar mode was 30% too low."}, "notes": ["The force constants are from frozen waves at 6 distinct wavevectors, on a superlattice that is at least 12 Å across.", "The LO–TO splitting is from Born charges and ε∞ found by perturbation theory with r²SCAN.", "The optical frequencies at Γ are without the shift of the longitudinal modes.", "The sums over the modes are given whether or not the crystal survives to each temperature, and leave out anharmonicity and thermal expansion.", "An instability between the calculated wavevectors could be missed, as could a weak one to a uniform strain.", "The Debye temperature is that of a Debye spectrum with the same mean frequency, and can lie far from the usual one, which rests on the sound waves.", "Wavevectors q are in the reciprocal axes of the conventional cell.", "The values leave out spin–orbit coupling.", "The remaining notes are on the crystal's structure and ground state.", "The gap in r²SCAN is typically 20 to 30% too narrow, by our tests."], "caution": "Some of these results are doubtful; see the notes after them.", "structure": {"cell": {"a": 11.575, "b": 6.424, "c": 13.758, "beta": 106}, "sites": [["K", "8f", 0.1512, 0.196, 0.6395], ["H", "8f", 0.0952, 0.4823, 0.4326], ["H", "8f", 0.1059, 0.0152, 0.8926], ["H", "8f", 0.1616, 0.3007, 0.1399], ["Te", "4c", 0.25, 0.25, 0], ["Se", "4e", 0, 0.2876, 0.25], ["O", "8f", 0.034, 0.4342, 0.1629], ["O", "8f", 0.0982, 0.1114, 0.9473], ["O", "8f", 0.1175, 0.1405, 0.3], ["O", "8f", 0.1713, 0.4834, 0.4873], ["O", "8f", 0.2325, 0.2207, 0.1352]], "relaxed_in": "r²SCAN", "starting_structure": "a measured one from the Crystallography Open Database"}, "values": {"has_imaginary_modes": false, "highest_frequency_cm-1": 3395, "optical_frequencies_at_gamma_cm-1": [47, 52, 57, 58, 61, 72, 75, 77, 77, 84, 84, 85, 91, 102, 103, 103, 112, 113, 115, 116, 127, 129, 132, 135, 138, 141, 145, 162, 169, 171, 173, 200, 209, 210, 225, 237, 238, 267, 276, 310, 310, 313, 314, 314, 319, 320, 322, 340, 343, 344, 352, 355, 370, 387, 396, 398, 408, 410, 415, 456, 456, 605, 608, 618, 620, 636, 637, 637, 644, 651, 654, 654, 657, 720, 725, 727, 729, 752, 760, 765, 766, 768, 772, 800, 804, 832, 839, 841, 859, 860, 866, 874, 885, 1128, 1128, 1137, 1137, 1163, 1170, 1174, 1179, 1265, 1266, 1277, 1279, 3110, 3127, 3134, 3137, 3251, 3255, 3256, 3275, 3353, 3375, 3384, 3386], "highest_longitudinal_frequency_at_gamma_cm-1": 3392, "frequencies_at_zone_boundary_cm-1": {"q = (0, 0, 1/2)": [29, 29, 32, 32, 41, 41, 61, 61, 70, 70, 81, 81, 90, 90, 94, 94, 100, 100, 110, 110, 116, 116, 123, 123, 130, 130, 137, 137, 143, 143, 166, 166, 173, 173, 209, 209, 212, 212, 244, 244, 272, 272, 310, 310, 314, 314, 318, 318, 330, 330, 334, 334, 352, 352, 366, 366, 391, 391, 409, 409, 412, 412, 458, 458, 606, 606, 619, 619, 637, 637, 642, 642, 654, 654, 658, 658, 721, 721, 729, 729, 760, 760, 766, 766, 772, 772, 802, 802, 835, 835, 859, 859, 864, 864, 886, 886, 1128, 1128, 1138, 1138, 1166, 1166, 1182, 1182, 1266, 1266, 1279, 1279, 3130, 3130, 3141, 3141, 3256, 3256, 3275, 3275, 3375, 3375, 3385, 3385], "q = (1/2, 1/2, 1/2)": [38, 51, 52, 59, 60, 65, 68, 69, 71, 72, 74, 78, 84, 85, 86, 92, 97, 98, 104, 104, 113, 118, 118, 123, 125, 127, 130, 133, 137, 146, 153, 161, 171, 172, 207, 211, 214, 236, 238, 243, 258, 270, 308, 309, 314, 317, 318, 320, 327, 332, 339, 344, 348, 354, 358, 361, 392, 394, 396, 398, 413, 421, 455, 460, 602, 604, 612, 622, 635, 636, 638, 641, 651, 658, 660, 663, 716, 723, 726, 735, 746, 750, 759, 763, 781, 783, 798, 807, 835, 836, 845, 847, 868, 869, 881, 889, 1133, 1139, 1143, 1144, 1165, 1167, 1174, 1177, 1266, 1274, 1275, 1278, 3112, 3120, 3136, 3157, 3250, 3252, 3263, 3289, 3354, 3368, 3383, 3388], "q = (1, 0, 0)": [42, 51, 53, 58, 60, 60, 67, 69, 72, 73, 74, 78, 80, 84, 88, 94, 97, 102, 106, 107, 115, 117, 119, 124, 128, 131, 132, 133, 141, 141, 153, 158, 164, 174, 190, 211, 213, 235, 236, 240, 259, 283, 306, 310, 314, 314, 321, 321, 331, 331, 344, 347, 348, 355, 356, 365, 392, 396, 398, 398, 417, 420, 454, 455, 600, 607, 616, 619, 634, 635, 637, 642, 653, 654, 665, 669, 718, 720, 729, 730, 754, 762, 763, 764, 770, 778, 797, 799, 833, 839, 840, 851, 861, 864, 884, 891, 1133, 1134, 1137, 1137, 1163, 1173, 1175, 1175, 1271, 1272, 1277, 1279, 3116, 3117, 3131, 3131, 3249, 3260, 3282, 3297, 3353, 3366, 3389, 3393], "q = (1/2, 1/2, 0)": [48, 50, 52, 53, 56, 62, 67, 70, 73, 73, 77, 79, 81, 84, 87, 92, 97, 98, 105, 110, 112, 116, 120, 123, 125, 125, 133, 134, 138, 141, 154, 156, 167, 176, 208, 211, 224, 229, 237, 242, 265, 269, 306, 309, 314, 316, 317, 319, 328, 336, 339, 347, 350, 352, 356, 358, 391, 393, 398, 399, 417, 418, 457, 459, 602, 604, 612, 621, 635, 635, 640, 640, 651, 658, 661, 662, 716, 722, 728, 734, 746, 751, 756, 765, 778, 784, 798, 807, 835, 839, 841, 850, 868, 870, 879, 890, 1134, 1139, 1140, 1146, 1165, 1168, 1174, 1177, 1266, 1274, 1276, 1277, 3112, 3117, 3140, 3156, 3250, 3258, 3258, 3288, 3359, 3362, 3385, 3387], "q = (1, 0, 1/2)": [48, 48, 54, 54, 61, 61, 70, 70, 72, 72, 76, 76, 77, 77, 95, 95, 97, 97, 109, 109, 116, 116, 122, 122, 130, 130, 131, 131, 142, 142, 147, 147, 176, 176, 203, 203, 220, 220, 236, 236, 272, 272, 308, 308, 313, 313, 322, 322, 338, 338, 343, 343, 347, 347, 362, 362, 392, 392, 399, 399, 418, 418, 454, 454, 604, 604, 616, 616, 635, 635, 641, 641, 654, 654, 667, 667, 719, 719, 729, 729, 757, 757, 764, 764, 774, 774, 798, 798, 835, 835, 848, 848, 862, 862, 887, 887, 1134, 1134, 1137, 1137, 1167, 1167, 1176, 1176, 1272, 1272, 1278, 1278, 3116, 3116, 3131, 3131, 3253, 3253, 3290, 3290, 3359, 3359, 3392, 3392]}, "dispersion_cm-1": {"(ζ, 0, 0)": {"ζ = 0": [0, 0, 0, 47, 52, 57, 58, 61, 72, 75, 77, 77, 84, 85, 86, 91, 102, "…", 3286, 3372, 3375, 3384, 3386], "ζ = 1/2*": [23, 37, 42, 50, 56, 57, 61, 69, 73, 74, 74, 76, 77, 86, 87, "…", 3289, 3359, 3368, 3389, 3394], "ζ = 1": [42, 51, 53, 58, 60, 60, 67, 69, 72, 73, 74, 78, 80, 83, 88, "…", 3297, 3353, 3366, 3389, 3393]}, "(0, ζ, 0)": {"ζ = 0": [0, 0, 0, 47, 52, 57, 58, 61, 72, 75, 77, 77, 84, 84, 85, 91, 103, "…", 3284, 3353, 3375, 3385, 3386], "ζ = 1/2*": [26, 43, 46, 55, 63, 66, 68, 72, 74, 76, 79, 79, 83, 83, 89, "…", 3283, 3354, 3367, 3381, 3388], "ζ = 1": [42, 51, 53, 58, 60, 60, 67, 69, 72, 73, 74, 78, 80, 83, 88, "…", 3297, 3353, 3366, 3389, 3393]}, "(0, 0, ζ)": {"ζ = 0": [0, 0, 0, 48, 52, 57, 58, 61, 75, 77, 77, 83, 84, 85, 91, 91, 102, "…", 3275, 3374, 3375, 3384, 3386], "ζ = 1/4*": [16, 16, 21, 42, 45, 56, 59, 62, 69, 74, 78, 83, 87, 90, 90, "…", 3275, 3374, 3375, 3384, 3386], "ζ = 1/2": [29, 29, 32, 32, 41, 41, 61, 61, 70, 70, 81, 81, 90, 90, 94, 94, 100, 100, 110, 110, 116, 116, 123, 123, 130, 130, 137, 137, 143, 143, "…", 3141, 3141, 3255, 3255, 3275, 3275, 3375, 3375, 3385, 3385]}}, "density_of_states": {"bin_width_cm-1": 200, "percent_of_modes": [28, 21, 4, 19, 8, 7, 3, 0, 0, 0, 0, 0, 0, 0, 0, 3, 7]}, "mean_frequency_cm-1": 752, "mean_frequency_by_element_cm-1": {"K": 104, "H": 1653, "Te": 237, "Se": 328, "O": 436}, "debye_temperature_of_the_mean_frequency_K": 1443, "widest_gap_cm-1": 1825, "branch_groups": [{"branches": 40, "range_cm-1": [0, 246], "kinetic_energy_percent": {"O": 51, "K": 30}}, {"branches": 2, "range_cm-1": [256, 284], "kinetic_energy_percent": {"O": 88}}, {"branches": 14, "range_cm-1": [303, 370], "kinetic_energy_percent": {"O": 85}}, {"branches": 6, "range_cm-1": [387, 422], "kinetic_energy_percent": {"O": 85, "Se": 11}}, {"branches": 2, "range_cm-1": [454, 467], "kinetic_energy_percent": {"O": 83, "Se": 14}}, {"branches": 4, "range_cm-1": [600, 622], "kinetic_energy_percent": {"O": 96}}, {"branches": 8, "range_cm-1": [634, 669], "kinetic_energy_percent": {"O": 83, "Te": 12}}, {"branches": 4, "range_cm-1": [716, 737], "kinetic_energy_percent": {"H": 92}}, {"branches": 6, "range_cm-1": [746, 784], "kinetic_energy_percent": {"H": 92}}, {"branches": 2, "range_cm-1": [797, 807], "kinetic_energy_percent": {"H": 78, "O": 19}}, {"branches": 8, "range_cm-1": [831, 895], "kinetic_energy_percent": {"O": 77, "Se": 15}}, {"branches": 4, "range_cm-1": [1128, 1151], "kinetic_energy_percent": {"H": 94}}, {"branches": 4, "range_cm-1": [1163, 1187], "kinetic_energy_percent": {"H": 93}}, {"branches": 4, "range_cm-1": [1265, 1285], "kinetic_energy_percent": {"H": 95}}, {"branches": 4, "range_cm-1": [3110, 3178], "kinetic_energy_percent": {"H": 94}}, {"branches": 4, "range_cm-1": [3248, 3307], "kinetic_energy_percent": {"H": 94}}, {"branches": 4, "range_cm-1": [3353, 3395], "kinetic_energy_percent": {"H": 94}}], "zero_point_energy_meV_per_atom": 139.9, "vibrational_free_energy_meV_per_atom": {"50 K": 140, "100 K": 137, "200 K": 127, "298 K": 112, "600 K": 35, "1000 K": -113}, "vibrational_entropy_J_per_K_mol_atoms": {"50 K": 2.3, "100 K": 6.1, "200 K": 12.7, "298 K": 18.0, "600 K": 30.1, "1000 K": 40.6}, "isochoric_heat_capacity_J_per_K_mol_atoms": {"50 K": 3.9, "100 K": 7.3, "200 K": 11.8, "298 K": 14.8, "600 K": 19.5, "1000 K": 21.7}, "isochoric_specific_heat_at_298_K_J_per_g_K": 0.657, "mean_on_site_force_constant_N_per_m": {"K": 30, "H": 235, "Te": 837, "Se": 960, "O": 337}, "rms_displacement_along_one_axis_at_298_K_Å": null, "rms_displacement_along_one_axis_at_0_K_Å": null, "rms_displacement_by_axis_at_298_K_Å": null}, "ground_state": {"method": "r²SCAN", "program": "dft", "energy_above_hull_meV_per_atom": 0, "magnetic_order": "none"}, "notes_on_the_results": {"notes": ["No mode is imaginary at the wavevectors that were calculated. Between them the interpolation dips to 7i cm⁻¹ in a few modes, which is probably its own error. Calculated directly at q = (0, 1/4, 0), where it gave 6i, the lowest mode is 15 cm⁻¹.", "The zone's boundary is listed only where a wave doubles the cell. The softest mode there has 36% of its kinetic energy on O, 25% on Te, 21% on K and 16% on Se.", "The displacements are unsettled and may be far off, and the sums at 50 to 200 K are less sure than the rest, since they rest on the longest waves, which the interpolation makes too soft.", "The dispersion's lines are in the reciprocal axes of the conventional cell, and run from Γ up to the wave that doubles the primitive cell. A point with * is interpolated, which is least sure for the lowest branches, and can make a real mode imaginary. At ζ = 0 the longitudinal modes have their shift for that direction. Here the interpolation may well make the lowest modes too soft. Only the lowest and the highest modes are listed, and … stands for the rest."]}, "run_times": {"this_property": ["r²SCAN single point (40 atoms, 24 k-points): 24 s on 4 vCPUs (AMD EPYC).", "r²SCAN single point, 311 runs: from 7 s (40 atoms, 24 k-points) to 2.8 min (320 atoms, 4 k-points) on 16 vCPUs, summing to 2.4 h.", "r²SCAN DFPT permittivity and Born charges with their ground state (40 atoms, 24 k-points, further k-points of its own for the field's response): 33 s on 16 vCPUs (Intel Xeon).", "phonopy, phonon spectrum and thermal properties from given force constants (40 atoms): 22 s on 4 vCPUs (AMD EPYC).", "phonopy, phonon density of states from given force constants (40 atoms): 9 s on 4 vCPUs (AMD EPYC).", "phonopy, phonon dispersion from given force constants (40 atoms): 3 s on 4 vCPUs (AMD EPYC).", "Together these used 38 vCPU-hours."]}}